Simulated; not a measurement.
{"formula": "CsOs(PO4)2", "space_group": "P-3", "property": "effective masses", "method": {"name": "r²SCAN without spin–orbit coupling or phonons, as the bare bands' conductivity masses, averaged over each edge's carriers at 300 K", "program": "The DFT code and BoltzTraP2 26.3.1"}, "notes": ["A carrier's mass is the harmonic mean over directions.", "The distance to the next band is the least at one k-point, among the states within 0.1 eV of the edge.", "The masses are averaged over magnetic domains.", "Spin–orbit coupling on its heavy atoms can change the masses markedly.", "The moments are held in their order, which a real crystal may have lost at 300 K. Another order, even of nearly the same energy, can halve or double a heavy mass.", "Values are capped at 50 mₑ. A heavier mass is only rough, and the interpolation's noise can make it far too light.", "The remaining notes are on the crystal's structure and ground state.", "With spin–orbit coupling a gap in r²SCAN is usually too narrow, so it needn't be nearer the real one than the gap without.", "The magnetic orders were compared without spin–orbit coupling, which is strong on Os, and can change which is lowest.", "r²SCAN can choose the wrong magnetic order, or give one to a crystal that really has none."], "caution": "Some of these results are doubtful; see the notes after them.", "values": {"electron_mass_mₑ": 3.4, "electron_masses_by_direction_mₑ": {"in the ab plane": 2.2, "along c": "over 50"}, "electron_density_of_states_mass_mₑ": 7.8, "effective_density_of_conduction_states_at_300_K_per_cm3": 5.4e+20, "distance_to_the_next_conduction_band_of_its_spin_eV": 0.13, "hole_mass_mₑ": 5.1, "hole_masses_by_direction_mₑ": {"in the ab plane": 3.5, "along c": "over 50"}, "hole_density_of_states_mass_mₑ": 6.1, "effective_density_of_valence_states_at_300_K_per_cm3": 3.8e+20, "distance_to_the_next_valence_band_of_its_spin_eV": 0.34}, "structure": {"cell": {"a": 4.87, "c": 9.174}, "sites": [["Cs", "1a", 0, 0, 0], ["Os", "1b", 0, 0, 0.5], ["P", "2d", "1/3", "2/3", 0.3138], ["O", "2d", "1/3", "2/3", 0.1524], ["O", "6g", 0.0598, 0.3491, 0.3763]], "relaxed_in": "r²SCAN", "starting_structure": "a calculated one, made by putting other elements into a structure from the Materials Project or the Crystallography Open Database and relaxing it with the learned potential PET-OMat"}, "ground_state": {"method": "r²SCAN", "program": "dft", "energy_above_hull_meV_per_atom": 0, "magnetic_order": "antiferromagnetic"}, "notes_on_the_results": {"notes": ["Electrons: 2.24 mₑ in the ab plane and 2500 along c, with a harmonic mean of 3.36. Their density-of-states mass, with all bands and valleys, is 7.76 mₑ. At the edge's own wavevector, the next band of its spin lies 0.25 eV higher. Among the states within 0.1 eV of the edge, that vertical distance falls to about 0.13 eV.", "Holes: 3.45 mₑ in the ab plane and 470 along c, with a harmonic mean of 5.15. Their density-of-states mass, with all bands and valleys, is 6.14 mₑ. At the edge's own wavevector, the next band of its spin lies 0.41 eV lower. Among the states within 0.1 eV of the edge, that vertical distance falls to about 0.34 eV.", "The gap of these bands, 1.07 eV, is well under HSE06's, 2.32, so their edges may be other states than the real ones, or have other shapes.", "The magnetic cell is twice as large as the crystal's primitive cell. That folds the bands, so the next band can be the same one, brought from another wavevector.", "The remaining notes are on the crystal's structure and ground state.", "A non-collinear magnetic order, of which none was calculated, is likely to be lower.", "In its magnetic order, a distortion shifts atoms by up to 0.01 Å, which is averaged out in the structure that is given.", "Without a U, the gap in r²SCAN of a compound with moments on an open d shell can be several times too narrow."], "on_the_method": {"known_error": "We have no test on magnets or on bands as narrow as its electrons' and holes', whose masses depend strongly on the functional, and whose real carriers often hop as small polarons."}}, "run_times": {"this_property": ["r²SCAN single point with band energies, 4 runs (24 atoms, 128 k-points, spin-polarised): from 30 s (bands at 82 k-points) to 2.2 min (bands at 320 k-points) on 16 vCPUs, summing to 5.3 min.", "BoltzTraP2, band interpolation and Boltzmann transport (24 atoms, 10 bands, 341 irreducible k-points): 4 s on 4 vCPUs (Intel Xeon).", "Together these used 85 vCPU-minutes."]}}